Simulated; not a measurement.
{"formula": "CsKIn2Cl4", "space_group": "P2/m", "property": "effective masses", "method": {"name": "r²SCAN+rVV10 without spin–orbit coupling or phonons, as the bare bands' conductivity masses, averaged over each edge's carriers at 300 K", "program": "The DFT code and BoltzTraP2 26.3.1", "known_error": "In our tests against HSE06 with spin–orbit coupling, r²SCAN's mean masses were 8% off for the electrons of 12 semiconductors and 13% off for the holes of nine, which were mostly too light."}, "notes": ["A carrier's mass is the harmonic mean over directions.", "The distance to the next band is the least at one k-point, among the states within 0.1 eV of the edge.", "Spin–orbit coupling on its heavy atoms can change the masses markedly.", "Coordinates of k are in the reciprocal axes of the conventional cell.", "The remaining notes are on the crystal's structure and ground state.", "The gap of a halide in r²SCAN+rVV10 is typically 25 to 35% too narrow, by our tests."], "values": {"electron_mass_mₑ": 0.54, "electron_masses_by_direction_mₑ": {"at 13° from c": 0.49, "along b": 0.51, "at 13° from the normal to the bc plane": 0.66}, "electron_density_of_states_mass_mₑ": 0.53, "effective_density_of_conduction_states_at_300_K_per_cm3": 9.7e+18, "conduction_bottom_at": "zone-boundary point k = (0.5, 0, 0)", "distance_to_the_next_conduction_band_eV": 0.61, "hole_mass_mₑ": 2.3, "hole_masses_by_direction_mₑ": {"along b": 1.7, "at 7° from a": 2.6, "at 7° from the normal to the ab plane": 2.7}, "hole_density_of_states_mass_mₑ": 2.6, "effective_density_of_valence_states_at_300_K_per_cm3": 1.1e+20, "valence_top_at": "zone-boundary point k = (0, 0.5, 0.5)", "distance_to_the_next_valence_band_eV": 0.78}, "structure": {"cell": {"a": 7.868, "b": 4.582, "c": 7.999, "beta": 109.57}, "sites": [["Cs", "1a", 0, 0, 0], ["K", "1f", 0, 0.5, 0.5], ["In", "1e", 0.5, 0.5, 0], ["In", "1g", 0.5, 0, 0.5], ["Cl", "2m", 0.2525, 0, 0.7378], ["Cl", "2n", 0.2626, 0.5, 0.2692]], "relaxed_in": "r²SCAN+rVV10", "starting_structure": "a calculated one from the Alexandria database"}, "ground_state": {"method": "r²SCAN+rVV10", "program": "dft", "energy_above_hull_meV_per_atom": 125, "magnetic_order": "none"}, "run_times": {"this_property": ["r²SCAN+rVV10 single point with band energies, 5 runs (8 atoms, 32 k-points): from 6 s (bands at 64 k-points) to 18 s (bands at 320 k-points) on 16 vCPUs (Intel Xeon), summing to 55 s.", "BoltzTraP2, band interpolation and Boltzmann transport (8 atoms, 2 bands, 542 irreducible k-points): 7 s on 4 vCPUs (AMD EPYC).", "Together these used 15 vCPU-minutes."]}}